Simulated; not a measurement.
{"material": "PtSn₄ on AlN(0001)", "family": "contacts to nitride semiconductors", "design": {"semiconductor": "AlN", "face": "(0001)", "contact": "PtSn4"}, "name": "PtSn₄ on AlN(0001)", "semiconductor": "AlN", "semiconductor_face": "(0001)", "contact": "PtSn4", "contact_structure": "relaxed from COD 1522862", "contact_space_group": "Ccce", "spin": "none, so any magnetic order is left out", "terminating_element": null, "segregated_element": null, "method": "Periodic cells of alternating semiconductor and contact, each with two interfaces and its own orientation of the contact, which takes the strain. The learned potential PET-MAD chose each cell's endings and arrangement. Our DFT code then relaxed all but the semiconductor's middle in r²SCAN (PAW, 480 eV). A barrier joins r²SCAN's Fermi level to the bulk's HSE06 band edges through the electrostatic potential in that middle, with spin–orbit coupling in the valence edge. It is the named face's, and the interface energy is the mean of that face's and the opposite one's. The interface energy is against the bulk semiconductor and the strained contact, whose strain energy is the learned potential's, at the chemical potentials given, and against the pure element for any added atoms. A relaxation has settled once its forces are under 0.12 eV/Å and the next step promises under 0.03 eV, or once they are under 0.35 eV/Å and two steps have gained under 0.03 eV.", "check_against_measurements": {"summary": "This method failed its comparison with measurements on such contacts. Against published electron barriers of 13 contacts on GaN and AlN, it was 1.16 eV off (root mean square), though studies of n-type and p-type layers differ by more than that among themselves. Within one study, the difference between two contacts was 1.00 eV off, which is worse than the 0.42 eV of predicting none. AlGaN₂, BN, most compounds and interface energies are unchecked. That comparison came before the search was made to favour stoichiometric faces, and a rerun of most of its cases was still worse than predicting none. The calculated gaps of GaN and AlN are 3.15 and 5.61 eV, against a measured 3.43 (Liu et al., MRS Proceedings) and 6.02 (Physical Review B 82, 075208, 2010). So these values are this method's, and aren't known to be a real contact's.", "properties": {}}, "notes": ["with one cell, the barrier is that of the arrangement found, and another search could give a different one", "on this polar face the barrier is rough, as the potential's slope in the semiconductor's middle is followed in a straight line to the face", "every interface is clean and at 0 K; the search lets the outer 3 to 4 Å of each crystal mix, which for a reactive metal can take up most or all of the contact, as that may be only 11 Å thick", "the search is short and can miss the lowest arrangement, and the barriers have no image lowering or band bending", "the k-mesh is shifted to leave out the zone's centre, so states at a band's very edge aren't sampled; a negative barrier means that the Fermi level lies in the band, and its size is rough", "VASP supplied the band edges' small steps from the k-mesh to the true extrema, and the spin–orbit shift", "the search could add or remove outer atoms, so the element that meets the contact needn't be the one that usually ends this face"], "electron_barrier_eV": 3.14, "hole_barrier_eV": 2.47, "hse06_band_gap_eV": 5.61, "interface_energy_J_per_m2": 1.82, "values_are": "means over the cells", "cells_without_a_result": 0, "barrier_standard_error_eV": 0.27, "barrier_standard_error_is": "from the 0.27 eV by which such a contact's cells usually scatter", "chemical_potentials_against_the_elements_eV": {"Al": -1.63, "N": -1.63, "Pt": -0.8, "Sn": -0.2}, "cells": [{"contact_face": "(001)", "contact_strains_percent": [-4.0, -6.5], "area_angstrom2": 33.4, "formula": "Al36N36Pt6Sn20", "electron_barrier_eV": 3.14, "hole_barrier_eV": 2.47, "interface_energy_J_per_m2": 1.82, "rough_electron_barrier_at_the_opposite_face_eV": 2.52, "k_mesh": [6, 6, 1], "largest_force_eV_per_angstrom": 0.062, "relaxation_settled": true, "thickest_mixed_layer_angstrom": 0.0, "contact_atoms": 26, "contact_atoms_over_3.6_angstrom_from_the_semiconductors": 18, "structure_from_the_learned_potential": {"lattice_angstrom": [[6.212, 0.0, 0.0], [-3.106, 5.38, 0.0], [-0.107, 1.589, 40.18]], "species": ["Pt", "Sn", "Sn", "Sn", "Sn", "N", "N", "N", "N", "Al", "Al", "Al", "Al", "N", "N", "N", "N", "Al", "Al", "Al", "Al", "N", "N", "N", "N", "Al", "Al", "Al", "Al", "N", "N", "N", "N", "Al", "Al", "Al", "Al", "N", "N", "N", "N", "Al", "Al", "Al", "Al", "N", "N", "N", "N", "Al", "Al", "Al", "Al", "N", "N", "N", "N", "Al", "Al", "Al", "Al", "N", "N", "N", "N", "Al", "Al", "Al", "Al", "N", "N", "N", "N", "Al", "Al", "Al", "Al", "Pt", "Pt", "Sn", "Sn", "Sn", "Sn", "Pt", "Sn", "Sn", "Sn", "Sn", "Pt", "Sn", "Sn", "Sn", "Sn", "Pt", "Sn", "Sn", "Sn", "Sn"], "cartesian_positions_angstrom": [[3.17, 1.764, -14.482], [0.001, 5.282, -12.497], [-1.467, 2.728, -12.489], [1.504, 2.722, -12.467], [-3.093, 5.355, -12.43], [4.657, 2.687, -10.288], [3.104, 0.0, -10.286], [1.555, 2.685, -10.261], [-3.108, 5.377, -10.232], [3.106, 1.789, -9.672], [-1.554, 4.482, -9.658], [-0.0, 1.789, -9.656], [1.552, 4.481, -9.656], [3.108, 1.791, -7.787], [-1.55, 4.48, -7.779], [-0.002, 1.794, -7.776], [1.55, 4.482, -7.777], [6.211, -0.001, -7.169], [1.554, 2.688, -7.168], [3.106, -0.0, -7.164], [4.658, 2.688, -7.163], [0.0, -0.001, -5.281], [-1.554, 2.688, -5.278], [3.105, -0.0, -5.278], [1.554, 2.688, -5.281], [1.553, 4.482, -4.674], [3.105, 1.792, -4.672], [-1.554, 4.482, -4.673], [0.0, 1.792, -4.674], [1.553, 4.483, -2.781], [3.106, 1.793, -2.781], [-1.553, 4.483, -2.781], [0.0, 1.793, -2.781], [0.0, 0.0, -2.193], [-1.553, 2.69, -2.193], [3.106, 0.0, -2.193], [1.553, 2.69, -2.193], [0.0, 0.0, -0.294], [-1.553, 2.69, -0.294], [3.106, 0.0, -0.294], [1.553, 2.69, -0.294], [1.553, 4.483, 0.294], [3.106, 1.793, 0.294], [-1.553, 4.483, 0.294], [0.0, 1.793, 0.294], [1.553, 4.483, 2.193], [3.106, 1.793, 2.193], [-1.553, 4.483, 2.193], [0.0, 1.793, 2.193], [0.0, 0.0, 2.781], [-1.553, 2.69, 2.781], [3.106, 0.0, 2.781], [1.553, 2.69, 2.781], [0.0, -0.002, 4.682], [-1.552, 2.693, 4.693], [3.106, -0.003, 4.681], [1.553, 2.694, 4.692], [1.553, 4.492, 5.272], [3.105, 1.786, 5.256], [-1.553, 4.492, 5.271], [0.001, 1.785, 5.259], [3.105, 1.779, 7.16], [0.002, 1.778, 7.164], [-1.552, 4.498, 7.19], [1.554, 4.498, 7.192], [4.658, 2.689, 7.69], [1.554, 2.691, 7.696], [3.107, 0.002, 7.793], [-3.104, 5.379, 7.798], [4.655, 2.676, 9.574], [1.556, 2.68, 9.585], [3.106, 0.017, 9.763], [0.004, 0.01, 9.777], [-0.003, 1.86, 10.199], [3.107, 1.859, 10.208], [-1.545, 4.39, 10.35], [1.548, 4.401, 10.362], [-0.032, 3.345, 12.379], [3.083, 3.338, 12.463], [3.006, 0.686, 13.228], [0.044, 0.648, 13.229], [1.474, 3.592, 14.664], [-1.517, 3.174, 14.672], [4.643, 0.696, 15.706], [2.415, 1.818, 16.803], [-2.447, 4.953, 16.808], [-0.884, 2.239, 17.958], [0.847, 4.528, 17.946], [3.085, 3.381, 19.051], [0.103, 0.509, 20.147], [2.954, 0.872, 20.136], [1.391, 3.532, 21.314], [-1.472, 3.227, 21.34], [4.634, 0.685, 22.323], [2.384, 1.824, 23.552], [-2.46, 4.929, 23.589], [-0.909, 2.097, 24.719], [0.795, 4.552, 24.56]]}, "structure_relaxed_in_r2scan": {"lattice_angstrom": [[6.212, 0.0, 0.0], [-3.106, 5.38, 0.0], [-0.159, 1.662, 40.252]], "species": ["Pt", "Sn", "Sn", "Sn", "Sn", "N", "N", "N", "N", "Al", "Al", "Al", "Al", "N", "N", "N", "N", "Al", "Al", "Al", "Al", "N", "N", "N", "N", "Al", "Al", "Al", "Al", "N", "N", "N", "N", "Al", "Al", "Al", "Al", "N", "N", "N", "N", "Al", "Al", "Al", "Al", "N", "N", "N", "N", "Al", "Al", "Al", "Al", "N", "N", "N", "N", "Al", "Al", "Al", "Al", "N", "N", "N", "N", "Al", "Al", "Al", "Al", "N", "N", "N", "N", "Al", "Al", "Al", "Al", "Pt", "Pt", "Sn", "Sn", "Sn", "Sn", "Pt", "Sn", "Sn", "Sn", "Sn", "Pt", "Sn", "Sn", "Sn", "Sn", "Pt", "Sn", "Sn", "Sn", "Sn"], "cartesian_positions_angstrom": [[3.243, 1.692, -14.573], [-0.02, 5.267, -12.52], [-1.481, 2.724, -12.499], [1.531, 2.718, -12.491], [-3.101, 5.382, -12.432], [4.653, 2.69, -10.259], [3.104, 0.004, -10.266], [1.552, 2.693, -10.221], [-3.108, 5.382, -10.201], [3.102, 1.794, -9.67], [-1.555, 4.486, -9.663], [-0.001, 1.796, -9.657], [1.55, 4.486, -9.657], [3.107, 1.792, -7.767], [-1.549, 4.482, -7.763], [-0.004, 1.798, -7.758], [1.547, 4.486, -7.758], [6.211, 0.001, -7.175], [1.552, 2.691, -7.174], [3.105, 0.001, -7.165], [4.657, 2.69, -7.166], [0.0, 0.0, -5.275], [-1.554, 2.69, -5.27], [3.105, 0.001, -5.269], [1.553, 2.69, -5.274], [1.553, 4.483, -4.68], [3.105, 1.794, -4.677], [-1.554, 4.484, -4.678], [0.0, 1.794, -4.68], [1.553, 4.483, -2.781], [3.106, 1.793, -2.781], [-1.553, 4.483, -2.781], [0.0, 1.793, -2.781], [0.0, 0.0, -2.193], [-1.553, 2.69, -2.193], [3.106, 0.0, -2.193], [1.553, 2.69, -2.193], [0.0, 0.0, -0.294], [-1.553, 2.69, -0.294], [3.106, 0.0, -0.294], [1.553, 2.69, -0.294], [1.553, 4.483, 0.294], [3.106, 1.793, 0.294], [-1.553, 4.483, 0.294], [0.0, 1.793, 0.294], [1.553, 4.483, 2.193], [3.106, 1.793, 2.193], [-1.553, 4.483, 2.193], [0.0, 1.793, 2.193], [0.0, 0.0, 2.781], [-1.553, 2.69, 2.781], [3.106, 0.0, 2.781], [1.553, 2.69, 2.781], [0.0, -0.005, 4.674], [-1.553, 2.692, 4.683], [3.106, -0.005, 4.673], [1.554, 2.692, 4.683], [1.553, 4.49, 5.28], [3.106, 1.783, 5.263], [-1.552, 4.49, 5.28], [0.0, 1.784, 5.261], [3.106, 1.775, 7.153], [0.001, 1.775, 7.15], [-1.551, 4.493, 7.186], [1.553, 4.494, 7.187], [4.66, 2.682, 7.706], [1.553, 2.683, 7.709], [3.106, -0.0, 7.82], [-3.104, 5.378, 7.81], [4.66, 2.663, 9.571], [1.551, 2.666, 9.574], [3.106, 0.012, 9.77], [0.004, 0.011, 9.754], [-0.001, 1.854, 10.215], [3.106, 1.865, 10.238], [-1.557, 4.382, 10.359], [1.562, 4.39, 10.368], [-0.021, 3.388, 12.416], [3.085, 3.38, 12.455], [3.0, 0.71, 13.295], [0.076, 0.687, 13.303], [1.513, 3.592, 14.675], [-1.545, 3.188, 14.676], [4.646, 0.702, 15.73], [2.403, 1.836, 16.854], [-2.437, 4.946, 16.862], [-0.891, 2.234, 17.972], [0.846, 4.528, 17.96], [3.081, 3.381, 19.081], [0.091, 0.516, 20.197], [2.972, 0.854, 20.17], [1.403, 3.52, 21.342], [-1.492, 3.242, 21.365], [4.62, 0.695, 22.376], [2.391, 1.814, 23.585], [-2.492, 4.947, 23.605], [-0.86, 2.084, 24.768], [0.744, 4.56, 24.647]]}}], "notes_on_the_results": {"known_limit": "This design's search didn't favour stoichiometric faces.", "notes": ["the chemical potentials given are in the middle of the range that the two crystals allow; the search could add or remove atoms at those, as if from a reservoir, and the interface energy includes what that gained; had the two crystals been their only source, with pure elements left over, the same cells would give about 2.0 J/m², or less if those elements reacted in turn"]}, "run_times": ["structure search with the learned potential PET-MAD (98 atoms): 807 s on 16 vCPUs (AMD EPYC).", "r²SCAN relaxation in our DFT code (98 atoms): 199 s on 16 vCPUs (AMD EPYC).", "r²SCAN single point in our DFT code (98 atoms): 235 s on 16 vCPUs (AMD EPYC)."]}